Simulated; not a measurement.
{"formula": "NaGe3P3", "space_group": "Pmc2_1", "property": "relaxed structure and ground state", "method": {"name": "r²SCAN-L", "program": "VASP 6.6.1", "in_general": "The crystal is relaxed with density functional theory in VASP, a plane-wave PAW code, using r²SCAN-L, a meta-GGA functional that takes the density's Laplacian in place of the orbitals' kinetic energy, with spin. DFT starts from a learned potential's guess (PET-MAD or PET-OMat) where that lies near the starting structure, and from the starting structure too where the guess goes far. A few collinear magnetic orders are tried wherever a moment survives, and the relaxation keeps the starting symmetry unless such an order lowers it. All this is at 0 K, for perfectly ordered crystals, without zero-point energy, spin–orbit coupling, a Hubbard U or long-range dispersion forces. VASP gives the energies, forces and stresses, and our own optimiser moves the atoms and the cell, with the stress corrected for the finite cutoff. With moments it converges badly in VASP at these settings. In our tests on 16 small magnets a tenth of its runs failed, and only four crystals had a result after four or more hours on 16 CPUs. Four elements that it doesn't take here converged in it to energies that seem too low by over 0.1 eV per atom, and a compound could do the same.", "caveats": ["In our tests this functional took one or more elements, which it isn't run on, to energies that seem too low by over 0.1 eV per atom. A compound could do the same."]}, "values": {"volume_Å3_per_atom": 22.66, "density_g_per_cm3": 3.49, "formation_energy_eV_per_atom": -0.219, "band_gap_eV": 1.29, "least_direct_gap_eV": 1.64, "magnetic_order": "none"}, "structure": {"cell": {"a": 3.63, "b": 8.381, "c": 10.428}, "sites": [["Na", "2a", 0, 0.1364, 0], ["Ge", "2a", 0, 0.2016, 0.2853], ["Ge", "2a", 0, 0.5038, 0.8512], ["Ge", "2b", 0.5, 0.3146, 0.5868], ["P", "2a", 0, 0.2704, 0.7234], ["P", "2b", 0.5, 0.1251, 0.4237], ["P", "2b", 0.5, 0.4349, 0.9887]], "relaxed_in": "r²SCAN-L", "starting_structure": "a measured one from the Crystallography Open Database", "before_relaxation": {"space_group": "Pmc2_1", "cell": {"a": 3.628, "b": 8.407, "c": 10.332}, "sites": [["Na", "2a", 0, 0.13, 0], ["Ge", "2a", 0, 0.2058, 0.277], ["Ge", "2a", 0, 0.4969, 0.8549], ["Ge", "2b", 0.5, 0.3148, 0.588], ["P", "2a", 0, 0.2654, 0.7242], ["P", "2b", 0.5, 0.1288, 0.423], ["P", "2b", 0.5, 0.4323, 0.9948]]}}, "measured": ["Measured at 93 K: a = 3.628 Å, b = 8.407 Å and c = 10.332 Å (Feng et al., Dalton Transactions, 2011; COD 7017702). The relaxed volume is 0.7% larger. In the measured cell, the relaxed fractional coordinates put every atom within 0.10 Å of its measured place."], "notes_on_the_results": {"notes": ["Relaxed NaGe₃P₃: space group Pmc2_1, 14 atoms in the primitive cell, 22.66 Å³ per atom, 3.49 g/cm³", "Neighbours: Na has 5 P (2 at 2.95, 2 at 3.09 and 1 at 3.10 Å) and 1 Ge at 3.03 Å. Ge1 has 2 P at 2.41 Å, 1 Ge at 2.56 Å and 1 Na at 3.03 Å. Ge2 has 3 P (1 at 2.37 and 2 at 2.38 Å) and 1 Ge at 2.56 Å [GeP₃, with angles of 98 and 99°]. Ge3 has 4 P (1 at 2.33 and 3 at 2.34 Å) [GeP₄ tetrahedron, angles 102 to 114°]. P1 has 3 Ge (2 at 2.34 and 1 at 2.37 Å) and 1 Na at 3.10 Å. P2 and P3 have 3 Ge at 2.33 to 2.41 Å and 2 Na at 2.95 to 3.09 Å. The shortest Na–Na distance is 3.63 Å.", "Formation energy: −0.219 eV per atom, from bcc Na (space group Im-3m), Ge (space group Fd-3m) and black P (space group Cmce; measured enthalpies usually start from red P or else from white P, which lies higher).", "Magnetism: no moments survive from a start with parallel spins.", "Band gap (r²SCAN-L): 1.29 eV, indirect, from the zone-boundary point k = (0, 0.5, 0) to the zone-boundary point k = (0.5, 0, 0). The least direct gap is 1.64 eV, at a point near k = (0, 0, 0.44). Here k is in the reciprocal axes of the conventional cell."]}, "run_times": {"this_calculation": ["VASP, r²SCAN-L single point (14 atoms, 16 k-points, spin-polarised, light settings): 9.8 min on 4 vCPUs (AMD EPYC).", "VASP, r²SCAN-L single point (14 atoms, 72 k-points): 5.8 min on 16 vCPUs (AMD EPYC).", "The learned potential PET-OMat, finite-difference Hessian to precondition DFT's relaxation (14 atoms): 9 s on 4 vCPUs (AMD EPYC).", "VASP, r²SCAN-L relaxation (14 atoms, 16 k-points, 3 steps): 5.3 min on 16 vCPUs (AMD EPYC).", "VASP, r²SCAN-L single point with band energies (14 atoms, 32 k-points, bands at 112 k-points): 8.2 min on 16 vCPUs (AMD EPYC).", "Together these used 5.8 vCPU-hours."]}}